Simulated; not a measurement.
{"material": "amorphous Zr₄₃Ta₃₇Hf₁₃Si₇ oxide", "nominal_atomic_percent": {"Hf": 4.08, "O": 68.6, "Si": 2.2, "Ta": 11.62, "Zr": 13.5}, "how_its_cells_were_made": "The learned potential PET-MAD-S 1.6 cooled 6 melts of about 102 atoms (starting temperature 4200 to 4500 K) at 93 to 99 K/ps, with its pressure corrected to DFT's, to 45% of their starting temperature, and then to 300 K in a few ps. VASP, in r²SCAN+rVV10 without spin, then relaxed each glass's atoms and volume at 0 K. Springs kept the hot anions from pairing. So fast a quench leaves more disorder than a real glass has, and the composition may really crystallise or unmix.", "cell": "Number 3 of 6. One cell's values scatter about the glass's.", "atoms_in_the_cell": {"Hf": 4, "O": 70, "Si": 3, "Ta": 12, "Zr": 13}, "structure": {"method": "A learned potential's quench, last relaxed in r²SCAN+rVV10 by our DFT code.", "cubic_cell_side_angstrom": 10.954, "positions_angstrom": {"Hf": [[1.05, 1.48, 7.83], [5.83, 8.19, 9.39], [10.42, 3.74, 5.44], [8.59, 8.91, 3.27]], "O": [[3.44, 0.47, 3.22], [2.52, 5.76, 7.77], [1.0, 4.58, 1.42], [4.25, 1.11, 10.29], [7.33, 2.38, 8.41], [10.61, 8.22, 9.79], [3.34, 5.78, 1.29], [4.79, 4.61, 2.78], [9.24, 9.15, 7.57], [4.08, 6.97, 5.56], [9.44, 9.01, 5.13], [5.87, 4.58, 10.88], [5.02, 3.13, 8.84], [6.23, 9.5, 7.63], [4.9, 10.18, 5.3], [0.59, 10.76, 4.43], [9.14, 10.77, 2.77], [10.51, 0.32, 6.99], [3.74, 3.0, 4.33], [5.55, 6.01, 8.68], [2.05, 7.26, 9.74], [2.92, 4.59, 10.12], [7.77, 7.86, 9.56], [5.08, 10.6, 1.5], [5.18, 7.39, 0.14], [8.93, 5.38, 5.42], [3.81, 8.44, 3.13], [6.04, 2.47, 5.55], [6.51, 5.72, 4.6], [0.41, 5.19, 6.56], [7.38, 4.83, 7.41], [2.66, 9.84, 10.81], [6.87, 1.53, 0.08], [10.22, 1.99, 0.57], [8.83, 2.75, 6.25], [10.57, 4.79, 3.69], [0.81, 8.03, 7.43], [2.04, 10.54, 7.91], [6.91, 6.21, 2.1], [7.23, 3.5, 3.6], [7.05, 9.05, 4.6], [8.25, 0.1, 8.92], [9.51, 6.3, 7.87], [0.31, 5.26, 9.84], [4.12, 8.14, 8.01], [1.58, 2.32, 3.48], [0.78, 7.8, 4.19], [7.45, 7.32, 6.61], [4.66, 4.53, 6.33], [0.79, 2.56, 6.21], [8.37, 4.32, 9.91], [9.66, 2.26, 3.95], [7.93, 0.31, 6.15], [6.18, 9.97, 10.26], [6.68, 0.63, 3.24], [4.82, 0.75, 7.68], [6.92, 9.05, 2.19], [2.4, 9.1, 5.64], [1.54, 1.85, 10.06], [0.03, 10.78, 9.86], [9.46, 7.09, 2.97], [2.99, 1.1, 5.81], [10.28, 2.31, 8.64], [2.73, 2.67, 8.07], [8.76, 9.88, 0.37], [0.87, 7.15, 1.32], [9.11, 4.63, 1.58], [1.1, 0.46, 1.34], [3.21, 2.65, 1.05], [2.19, 5.85, 3.67]], "Si": [[8.32, 5.99, 6.8], [0.4, 1.0, 10.91], [2.86, 1.57, 4.25]], "Ta": [[5.37, 5.84, 1.15], [4.18, 6.21, 7.33], [5.61, 4.16, 4.49], [2.78, 7.69, 4.42], [0.36, 6.38, 2.97], [8.92, 1.42, 7.66], [0.46, 6.26, 8.04], [9.06, 9.21, 9.6], [7.69, 9.23, 6.44], [1.83, 5.95, 0.08], [6.74, 4.21, 9.06], [3.36, 2.81, 9.93]], "Zr": [[4.31, 2.44, 6.74], [3.33, 0.36, 1.04], [0.2, 9.52, 6.01], [8.27, 5.32, 3.32], [1.46, 9.22, 9.42], [2.75, 4.0, 2.53], [5.37, 9.87, 3.41], [3.95, 10.0, 6.91], [7.19, 10.89, 1.19], [6.17, 0.81, 9.33], [10.86, 0.92, 3.05], [7.75, 1.67, 4.56], [9.99, 3.97, 0.08]]}}, "density": {"method": "The volume that VASP's r²SCAN+rVV10 gave after the learned potential's quench.", "known_error": "It was 4% from the measured density (root mean square) in 45 oxide glasses and dense films.", "g_per_cm3": 6.67}, "thermal_conductivity": {"method": "Calculated by the harmonic theory of Allen and Feldman, in r²SCAN+rVV10 without spin, by our plane-wave PAW DFT code. That relaxed the cell's atoms again at its volume, to 0.003 eV/Å, and found its force constants by perturbation theory, at 500 eV and Γ. They were interpolated to 4×4×4 wavevectors, with the long-ranged forces of the Born charges. A mode's diffusivity sums its couplings to the others by the heat flux, and we gave that sum's delta function a Gaussian's standard deviation of 1.1 meV, which is four spacings of the lower half of the modes. The modes have Bose–Einstein statistics, and the structure is frozen at every temperature. Anharmonicity, the long free paths of sound waves, any electrons' heat and a film's interfaces are left out.", "known_error": "It usually reads low, and it failed its check on films. For about 55 bulk oxide glasses at room temperature, it gave a median 0.8 of the measured value, and 0.65 to 1.1 for eight in ten. About a quarter of those were measured as diffusivities, which we multiplied by our own heat capacities. For 19 oxide and nitride films the median was 0.8 too, but that range was 0.5 to 1.6, and it predicted the changes between one laboratory's films no better than assuming none. In–Zn and In–Ga–Zn oxides read 0.45 to 0.75, and no oxide of Hf or Zr could be checked. Other temperatures are nearly unchecked, and the cold values can be much lower still, as Si₃N₄'s was at 100 K.", "at_300_k_w_per_m_k": 0.784, "along_x_y_and_z_at_300_k_w_per_m_k": [0.83, 0.701, 0.821], "by_temperature_w_per_m_k": {"100 K": 0.394, "150 K": 0.54, "200 K": 0.647, "250 K": 0.726, "300 K": 0.784, "400 K": 0.86, "500 K": 0.904, "600 K": 0.931}}, "dielectric_response": {"method": "Perturbation theory in r²SCAN+rVV10 by our DFT code, on a shifted 2×2×2 mesh, with the ions' part from the harmonic modes at Γ. One soft mode can dominate that part in a cell.", "known_error": "These weren't themselves checked against measurements. In 356 oxide cells both constants were a median 2% above those of a method in VASP, whose static constant erred by about 25% against measured oxides. That one was 1.6 to 1.8 times too high for five of nine films with much La or Zr, and only 0.4 to 0.6 of the four highest measured constants, those of Nb₂O₅, SrTa₂O₆, LaLuO₃ and a bismuth borate.", "electronic_dielectric_constant": 4.29, "static_dielectric_constant": 19.6, "mean_born_charges_e": {"Hf": 5.16, "O": -2.44, "Si": 3.71, "Ta": 5.84, "Zr": 5.32}}, "run_times": ["r²SCAN+rVV10 relaxation, perturbation theory with a field and Allen–Feldman sums in our DFT code (102 atoms): 698 s on 16 vCPUs (AMD EPYC)."]}